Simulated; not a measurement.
{"material": "amorphous Si₆₄N₂₆C₁₀ at 2.445 g/cm³", "family": "covalent amorphous films", "design": {"base": "Si", "second": "N", "second_percent": 26, "third": "C", "third_percent": 10, "fourth": null, "fourth_percent": 0, "packing": 93}, "nominal_atomic_percent": {"C": 10.0, "N": 26.0, "Si": 64.0}, "method": "One cell of this glass, which learned potentials quenched from the melt and DFT then relaxed. One cell's values scatter about the glass's. Springs hindered gas molecules from forming while it was hot, and where there is Si they also hinder any O from bonding to C or H. The density is an input. So fast a quench leaves far more dangling bonds than a real film has, and the composition may really crystallise or unmix. VASP then calculated the cells in r²SCAN+rVV10 at one k-point, without spin. A cell counts as relaxed if no force is over 0.15 eV/Å. A learned potential proposes how the ions follow a strain or a field, and directions in which it slides are pinned. That can leave one cell's modulus a fifth too high. The moduli are Voigt's averages, an upper bound. Neighbours are counted within 0.4 Å of the sum of their covalent radii but not across four-membered rings, and their means are over the atoms other than hydrogen. The mean bond length averages each kind of bond's median, and leaves out bonds to hydrogen. The formation energy is from the elements' crystals and molecules, whose runs had their own cutoff and k-meshes, with no correction. The electrons' responses are plain r²SCAN's. The spectrum is of independent electrons on a finer mesh, with the empty bands raised by HSE06's shift. The index is at 633 nm, from ε∞ in a finite field, with that spectrum's dispersion. A defect's absorption can pull a cell's index below √ε∞.", "check_against_measurements": {"summary": "Against measurements on deposited films, at their measured densities, this method's mean error, and its root-mean-square error in a change, were: Young's modulus 15% high and 31% (9 cases, and 4 with no value); index 31% high and 76% (10 cases, and 7 with no value); dielectric constant κ 4% low and 23% (13 cases, and 1 with no value). Over amorphous materials of all sorts, they were 1% high and 2% for 50 bond lengths, and 1% high and 13% for 53 coordination numbers. The index did no better than predicting no change. No formation energy or thermal conductivity was compared.", "properties": {"Young's modulus": {"bar": "missed, with an error in a change of 31%, against a bar of 22% and 143% for predicting no change", "least_change_taken_as_resolved": "37%"}, "dielectric constant κ": {"bar": "missed, with an error in a change of 23%, against a bar of 15% and 40% for predicting no change", "least_change_taken_as_resolved": "27%"}, "mean bond length": {"bar": "missed, with an error in a change of 2.7% among films, against a bar of 2% and 22% for predicting no change", "least_change_taken_as_resolved": "4%"}, "mean coordination number": {"bar": "missed, with an error in a change of 13% (15% among films), against a bar of 10% and 69% for predicting no change", "least_change_taken_as_resolved": "17%"}}, "failed": {"refractive index": "an error in a change of 76%, against a bar of 3.5% and 18% for predicting no change"}}, "atoms_in_the_cell": {"C": 10, "N": 26, "Si": 64}, "density_g_per_cm3": 2.445, "youngs_modulus_gpa": 153.327, "mean_coordination": 3.62, "mean_bond_length_angstrom": 2.015, "formation_energy_ev_per_atom": -0.287, "pressure_gpa": -1.813, "bulk_modulus_gpa": 95.683, "shear_modulus_gpa": 62.18, "failures": [], "structure_from_the_learned_potential": {"cubic_cell_side_angstrom": 11.572, "positions_angstrom": {"C": [[3.974, 9.851, 2.462], [4.905, 5.338, 7.935], [5.198, 6.023, 3.696], [6.52, 10.527, 1.12], [0.58, 9.919, 3.024], [5.29, 5.708, 11.066], [3.449, 9.974, 3.684], [4.753, 6.182, 4.911], [5.432, 5.603, 2.475], [2.78, 2.97, 7.139]], "N": [[3.901, 3.309, 3.824], [5.448, 9.146, 8.669], [6.587, 7.491, 6.561], [2.725, 5.116, 11.022], [0.958, 2.97, 3.977], [6.032, 10.88, 4.106], [2.257, 7.491, 3.965], [3.043, 7.384, 1.039], [4.111, 9.569, 11.115], [4.032, 0.856, 5.286], [7.284, 4.837, 5.77], [1.876, 5.38, 8.376], [7.108, 10.184, 6.693], [2.799, 9.87, 8.439], [3.004, 7.402, 6.844], [4.096, 3.032, 9.761], [4.541, 0.774, 11.367], [2.109, 5.11, 5.467], [2.573, 5.038, 2.678], [1.633, 9.553, 5.828], [4.451, 9.617, 6.201], [6.553, 2.078, 4.396], [6.773, 1.875, 0.871], [4.282, 3.325, 0.981], [3.368, 7.406, 9.632], [4.802, 1.018, 2.528]], "Si": [[9.783, 5.172, 2.998], [2.307, 4.047, 4.099], [3.283, 6.392, 8.214], [4.305, 3.45, 8.022], [8.125, 9.009, 10.397], [11.312, 11.188, 4.156], [5.918, 5.891, 6.323], [9.489, 0.9, 0.109], [2.081, 6.668, 2.414], [7.248, 0.076, 7.701], [7.917, 2.74, 11.483], [1.236, 10.254, 1.257], [1.859, 9.173, 4.135], [8.105, 7.045, 9.141], [5.075, 1.819, 1.056], [6.328, 2.248, 7.591], [3.595, 6.587, 11.149], [2.734, 0.079, 8.326], [9.43, 0.438, 6.993], [4.144, 4.162, 11.061], [3.926, 9.023, 9.484], [2.698, 1.369, 6.344], [10.537, 9.01, 2.312], [9.484, 5.79, 10.495], [7.639, 0.471, 1.483], [1.477, 0.821, 0.29], [6.53, 10.325, 9.433], [7.451, 3.441, 9.289], [9.938, 10.497, 10.289], [1.314, 5.119, 10.034], [8.747, 9.795, 6.117], [4.535, 10.782, 4.972], [10.616, 4.221, 6.776], [11.543, 3.168, 10.209], [8.425, 4.919, 0.906], [8.37, 7.509, 6.756], [9.73, 3.991, 8.975], [9.125, 10.468, 3.903], [5.87, 9.019, 6.986], [7.316, 0.512, 3.874], [5.421, 10.934, 2.501], [6.201, 5.554, 9.382], [11.315, 6.725, 2.003], [11.098, 11.159, 8.334], [0.946, 1.058, 9.621], [6.388, 6.197, 0.988], [2.922, 9.123, 6.866], [11.234, 9.114, 0.011], [1.583, 4.347, 6.977], [4.115, 4.292, 2.396], [0.627, 1.595, 5.045], [11.269, 2.217, 0.882], [5.349, 10.823, 11.267], [7.349, 3.035, 5.652], [2.973, 6.596, 5.284], [8.929, 5.536, 5.488], [7.387, 8.757, 1.049], [11.45, 6.752, 11.178], [10.947, 3.094, 3.169], [3.515, 1.402, 10.1], [9.805, 2.337, 5.57], [3.209, 9.113, 0.962], [4.802, 1.867, 4.065], [0.024, 10.101, 6.286]]}}, "structure_relaxed_by_dft": {"cubic_cell_side_angstrom": 11.572, "positions_angstrom": {"C": [[3.935, 9.842, 2.49], [4.891, 5.297, 7.939], [5.227, 6.071, 3.692], [6.579, 10.47, 1.201], [0.37, 9.872, 2.956], [5.331, 5.724, 11.072], [3.343, 10.035, 3.698], [4.729, 6.196, 4.889], [5.492, 5.642, 2.484], [2.761, 3.008, 7.105]], "N": [[3.925, 3.325, 3.826], [5.408, 9.17, 8.692], [6.48, 7.458, 6.581], [2.771, 5.097, 10.994], [1.003, 3.007, 3.923], [5.995, 10.877, 4.176], [2.215, 7.505, 3.912], [3.057, 7.379, 1.017], [4.089, 9.601, 11.142], [3.99, 0.888, 5.292], [7.269, 4.814, 5.761], [1.903, 5.405, 8.353], [7.163, 10.111, 6.805], [2.74, 9.888, 8.451], [2.999, 7.426, 6.829], [4.084, 2.978, 9.804], [4.764, 0.784, 11.378], [2.115, 5.151, 5.434], [2.628, 5.044, 2.653], [1.503, 9.503, 5.824], [4.401, 9.652, 6.229], [6.5, 2.11, 4.429], [6.899, 1.886, 1.013], [4.381, 3.323, 0.999], [3.374, 7.42, 9.625], [4.845, 1.008, 2.55]], "Si": [[9.773, 5.119, 2.954], [2.357, 4.077, 4.086], [3.309, 6.41, 8.199], [4.268, 3.415, 8.057], [8.159, 8.933, 10.388], [11.256, 11.25, 4.083], [5.856, 5.843, 6.325], [9.541, 0.843, 0.143], [2.101, 6.648, 2.364], [7.196, 0.057, 7.751], [7.976, 2.684, 11.496], [1.189, 10.232, 1.194], [1.757, 9.175, 4.103], [8.1, 6.999, 9.106], [5.196, 1.82, 1.101], [6.29, 2.231, 7.616], [3.626, 6.589, 11.132], [2.718, 0.115, 8.381], [9.339, 0.678, 7.116], [4.192, 4.14, 11.072], [3.884, 9.058, 9.5], [2.669, 1.382, 6.362], [10.471, 8.805, 2.014], [9.502, 5.758, 10.445], [7.7, 0.423, 1.596], [1.544, 0.754, 0.073], [6.552, 10.258, 9.471], [7.447, 3.414, 9.311], [9.927, 10.454, 10.245], [1.366, 5.076, 9.986], [8.757, 9.575, 6.165], [4.461, 10.802, 4.986], [10.644, 4.374, 6.806], [0.025, 3.104, 10.076], [8.468, 4.869, 0.853], [8.251, 7.407, 6.716], [9.734, 3.971, 8.953], [9.133, 11.335, 4.826], [5.826, 9.019, 7.01], [7.215, 0.566, 3.962], [5.404, 10.884, 2.553], [6.204, 5.539, 9.371], [11.375, 6.6, 1.863], [10.958, 11.124, 8.26], [0.784, 0.957, 9.428], [6.463, 6.192, 0.986], [2.843, 9.15, 6.865], [11.33, 9.04, 11.396], [1.588, 4.396, 6.945], [4.188, 4.304, 2.41], [0.563, 1.646, 4.987], [11.409, 2.182, 0.723], [5.42, 10.77, 11.312], [7.319, 3.034, 5.683], [2.959, 6.649, 5.249], [8.907, 5.527, 5.46], [7.498, 8.715, 1.066], [11.503, 6.686, 11.067], [11.174, 3.213, 2.897], [3.578, 1.343, 10.268], [9.799, 2.474, 5.753], [3.182, 9.118, 0.988], [4.773, 1.876, 4.078], [11.427, 10.047, 6.241]]}}, "run_times": ["melt and quenches on learned NEPs in LAMMPS, and an anneal on PET-MAD-S 1.6, 6 runs (100 atoms): 2,450 to 4,058 s each on 4 vCPUs (AMD EPYC, Intel Xeon).", "r²SCAN+rVV10 relaxation in VASP, 6 runs (100 atoms): 346 to 991 s each on 16 vCPUs (AMD EPYC, Intel Xeon).", "r²SCAN response to a field in VASP, 4 runs (100 atoms): 956 to 2,483 s each on 16 vCPUs (AMD EPYC, Intel Xeon).", "r²SCAN+rVV10 force constants in VASP, 4 runs (100 atoms): 343 to 938 s each on 16 vCPUs (AMD EPYC).", "r²SCAN+rVV10 elastic constants in VASP, 6 runs (100 atoms): 657 to 1,493 s each on 16 vCPUs (AMD EPYC, Intel Xeon).", "HSE06 levels in VASP, 4 runs (100 atoms): 115 to 137 s each on 16 vCPUs (AMD EPYC).", "r²SCAN optical spectrum in VASP, 4 runs (100 atoms): 466 to 658 s each on 16 vCPUs (AMD EPYC)."]}